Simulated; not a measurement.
{"formula": "InCrSe3", "space_group": "P2_1/m", "property": "magnetocrystalline anisotropy and orbital moments", "method": {"name": "r²SCAN with spin–orbit coupling, in the projected form, by second variation", "program": "dft", "known_error": "On insulators with first-row d³ or high-spin d⁵ ions in our tests, it missed the measured anisotropy by up to 0.35 meV per magnetic atom. On eight of those in the DFT code, second variation missed by up to 0.13 meV, which was half of that crystal's measured value, and gave the wrong sign for one with a tiny anisotropy. r²SCAN has no unique form for spins that can tilt. On 60 random magnets with small cells, in the DFT code but with older PAW data and coarser k-meshes, the spin–orbit part in its multicollinear form, which we trust less, differed from the projected form's by a median of 21%, and had the other sign for 6. In the projected form, second variation came within 10% of self-consistent runs for 56 of the 58 of those that had both."}, "notes": ["In the calculated order, spins are opposed in all of the Cr–Cr pairs at 3.65 Å and in none at 3.80 Å. The real crystal's pattern can be another.", "The anisotropy is for 0 K, and includes the dipolar energy. We haven't tested the orbital moments against measurements.", "An element's sites are numbered as they come in the structure.", "The remaining notes are on the crystal's structure and ground state.", "Without a U, the gap in r²SCAN+rVV10 of a compound with moments on an open d shell can be several times too narrow.", "r²SCAN+rVV10 can choose the wrong magnetic order, or give one to a crystal that really has none."], "caution": "Some of these results are doubtful; see the notes after them.", "structure": {"cell": {"a": 6.71, "b": 3.798, "c": 9.084, "beta": 89.42}, "sites": [["In", "2e", 0.0905, 0.25, 0.2735], ["Cr", "2e", 0.4185, 0.25, 0.6616], ["Se", "2e", 0.1233, 0.25, 0.8373], ["Se", "2e", 0.4536, 0.25, 0.1804], ["Se", "2e", 0.7362, 0.25, 0.4994]], "relaxed_in": "r²SCAN+rVV10", "starting_structure": "a calculated one from the Alexandria database"}, "values": {"anisotropy_constant_MJ_per_m3": 0.038, "anisotropy_energy_meV_per_magnetic_atom": 0.027, "easy_axis": "[0.82 0 1]", "hard_axis": "[1 0 −0.45]", "direction_is_clear_of_the_known_error": false, "orbital_moments_μB": {"spins along [0.82 0 1]": {"Cr": -0.005, "Se1": 0.001, "Se2": 0.004}, "spins along b": {"Cr": -0.006, "Se1": 0.003, "Se2": 0.003}}}, "ground_state": {"method": "r²SCAN+rVV10", "program": "dft", "energy_above_hull_meV_per_atom": 46, "magnetic_order": "antiferromagnetic"}, "notes_on_the_results": {"notes": ["Spin–orbit coupling is added to the collinear state by second variation. In r²SCAN the spin moments within atomic spheres are Cr ±2.90, Se1 ±0.05, Se2 ±0.10 μB. Without spin–orbit coupling, and on a rough k-mesh, the gap is about 0.7 eV.", "The easiest direction comes out as [0.82 0 1]. Spins along b cost 0.0272 meV per magnetic atom more, and along [1 0 −0.45], the hardest, 0.1583. The barrier between the first two is K = 0.0376 MJ/m³, to within about 0.0042 from the k-points and their smearing. K is less than semilocal functionals usually miss by in an insulator, so which direction is easier isn't settled.", "In meV per magnetic atom, the energy along b less that along [0.82 0 1] is made of +0.050 from spin–orbit coupling in second variation and −0.023 from the dipolar fields between the atoms (without a sample's shape). Half the change in each element's spin–orbit energy is In −0.012, Cr +0.028, Se +0.032. That splits what two elements cause together equally between them, and would add up to the first part if second order were exact.", "Orbital moments are means over a site's atoms, projected on orthogonalised (Löwdin) atomic orbitals, in second variation, and positive where parallel to the atom's spin.", "The dipolar part is summed over the spin density of the run without spin–orbit coupling. It leaves out each atom's field on itself, taking an atom to be all the points that lie nearest to it. With touching spheres as the atoms, it would be −0.021 meV per magnetic atom, in place of −0.023.", "In its projected form, r²SCAN sees the spin density only along the direction that is being tested, so a tilt of the spins away from that direction has no exchange field.", "The finest k-mesh has 288 points, with a smearing of 0.05 eV. The directions are compared by their free energies at that smearing. The PAW data and the cutoff, of 528 eV, are the defaults of the DFT code.", "The remaining notes are on the crystal's structure and ground state.", "Another structure of this formula, one built by analogy with a form of GaCrSe₃, in space group Pnma, lies 15 meV per atom below the crystal."]}, "run_times": {"this_property": ["r²SCAN single point (20 atoms, 36 k-points, spin-polarised): 17 s on 8 vCPUs (Intel Xeon).", "NumPy and SciPy, dipolar sum over the spin density: 8 s on 8 vCPUs (Intel Xeon).", "r²SCAN single point with force-theorem magnetic anisotropy, continued from the converged state (20 atoms, 36 k-points, 288-point k-mesh for the non-self-consistent bands, spin-polarised): 5.4 min on 8 vCPUs (Intel Xeon).", "Together these used 46 vCPU-minutes."]}}